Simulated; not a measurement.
{"subject": "Diffusion of W along the coincidence interface of Cu(111) with Ru(0001)", "series": ["Solutes and the host's own atoms diffusing along the coincidence interface of Cu(111) with Ru(0001), in which the moving element changes", "Diffusion of W along interfaces of Cu (fcc), in which the liner or cap changes"], "method": "Plane-wave PAW r²SCAN, at a cutoff of 450 eV, with no spin–orbit coupling, zero-point energy, tunnelling or entropy. The periodic cell has 417 sites and one defect, 15.8 Å from its images. Its size is fixed, as are the atoms at its second interface, 14.7 Å away through the Cu and 8.7 Å on the other side. The perfect crystal's cell has 108 sites, and meshes that are about as dense. A learned potential proposed the defect's forms and the hops between them, some of several atoms at once, from 4.5 Å into the Cu, where heights are negative, to 1.0 Å beyond the interface. The guest wasn't tried on the sites of the Ru or inside that, where it may lie lower. An optimiser of ours then relaxed on r²SCAN's forces the forms that might be lowest, and the forms and saddles of the lowest routes, aiming at 0.03 eV/Å, on 2 k-points and with a Gaussian smearing of 0.25 eV. It passed by those of the host's hops that the potential, corrected by the case's DFT results, put about 0.3 eV or more under their route's top. For some lesser hop it found only a path that stays under the route's top, and no saddle. Hops in which atoms pass from site to site in a ring round the cell were left out. Each relaxed hop was traced from end to end, in steps that move no atom by more than about 1 Å, so a short one may have no points but its ends and its top. No frequencies were calculated. Each energy is a single point on 12 k-points, with a search for lower electronic states, extrapolated from a smearing of 0.15 eV. There the program solves a few k-points and interpolates to the rest, and the search's trials take a coarser mesh. The other methods are such single points on r²SCAN's deciding structures, on 12 k-points, scaled to their own volume of Cu: PBEsol (360 eV, lengths × 0.9964) and RPBE (360 eV, lengths × 1.0269). Lengths, charges and moments are r²SCAN's. A route is a chain of hops that carries W on without end, at least partly along the named direction, and its migration barrier is its highest point over that defect's lowest form. A guest and its vacancy or extra atom travel together, within about half the cell's width, so routes on which they part are left out. Each activation energy counts from the lowest state in its own cell, so where the interface binds the mover it can have a higher one than the crystal and still carry more. An activation energy adds the cost of forming that defect from the lowest state of W in the same cell, with the host's atoms taken from or given to the perfect crystal.", "known_errors": "In random cases without a gap, a second search, twice as hard and on another potential, changed the easiest direction's value by 0.03 eV on average (2% of the mean value), and by over 0.1 eV in 4 of 32, and the other direction's by 0.02 eV on average (1% of the mean value), and by over 0.1 eV in 3 of 32. In tests, mostly of metals' grain boundaries, a new search in a cell of about twice the area changed the easiest direction's value by 0.15 eV on average (8% of the mean value), and by over 0.1 eV in 7 of 12, and the other direction's by 0.13 eV on average (6% of the mean value), and by over 0.1 eV in 3 of 11. One ordered boundary or interface at 0 K isn't a real one, which is more disordered and has many routes.", "lab_check": "This sort missed its lab check, of activation energies along wires' interfaces. Differences between liners or caps were off by 0.39 eV, or 128% of their measured size. Real liners and caps are often amorphous, and ours are crystals.", "clean_interface": {"method": "r²SCAN", "surface_cells_of_wire_and_partner": [13, 12], "angle_between_their_shortest_lattice_vectors_deg": 16.1, "wire_strain_percent": 0, "partner_principal_strains_percent": [-2.7, -2.7], "wire_thickness_A": 14.7, "partner_thickness_A": 8.7, "wire_atoms_in_a_full_layer": 13, "wire_atoms_added_at_the_interface": 0, "wires_outer_layers": [{"atoms": 13, "spacing_from_the_partners_first_layer_A": 2.29}], "pairs_across_the_interface": {"Cu-Ru": {"shortest_A": 2.47, "within_3.34_A": {"pairs_per_nm2": 58.4, "mean_A": 2.85}}}, "work_of_separation_J_m2": 3.27, "work_of_parting_one_layer_within_the_wire_J_m2": 3.22, "found_by": "learned potentials' searches over translations and the number of the wire's atoms, with the lowest forms relaxed in r²SCAN. The orientation and termination were chosen, and the interface was kept sharp."}, "doubts": ["This cell has three times the area of our usual one for this interface, in which a defect can join its own image, so other movers' values in that one aren't strictly comparable."], "in_the_perfect_crystal": [{"defect": "W on a site", "searched": {"PET-MAD": {"starts": 5, "forms": 1}, "r²SCAN": {"forms": 1}}, "forms": [{"form": "A", "W": {"neighbours_A": {"Cu": [2.57, 2.57, 2.57, 2.57, 2.57, 2.57, 2.57, 2.57, 2.57, 2.57, 2.57, 2.57]}, "next_atom_beyond_those_A": 3.58, "Voronoi_volume_A3": 12.0, "from_the_nearest_Cu_site_A": 0.0, "Bader_charge_e": 0.57, "moment_muB": 0.0}, "over_the_lowest_form_eV": {"r²SCAN": 0.0}}], "lowest_form_over_the_lowest_state_of_W_here_eV": {"r²SCAN": 0.0, "PBEsol": 0.0, "RPBE": 0.0}}, {"defect": "W in place of Cu, with one Cu vacancy", "searched": {"PET-MAD": {"starts": 20, "forms": 5, "paths": 8}, "r²SCAN": {"forms": 5, "paths": 1}}, "forms": [{"form": "A", "W": {"neighbours_A": {"Cu": [2.56, 2.56, 2.57, 2.57, 2.57, 2.57, 2.57, 2.57, 2.57, 2.57, 2.58, 2.58]}, "next_atom_beyond_those_A": 3.56, "Voronoi_volume_A3": 12.0, "from_the_nearest_Cu_site_A": 0.02, "Bader_charge_e": 0.58, "moment_muB": 0.0}, "emptiest_Cu_site_before_it_was_emptied": {"neighbours_A": {"Cu": [2.53, 2.53, 2.53, 2.53, 2.53, 2.53, 2.53, 2.53, 2.53, 2.53, 2.53, 2.53]}, "next_atom_beyond_those_A": 3.58, "Voronoi_volume_A3": 11.4}, "nearest_atom_to_that_site_now_A": 2.47, "W_to_that_A": 4.36, "over_the_lowest_form_eV": {"r²SCAN": 0.0}}, {"form": "B", "W": {"neighbours_A": {"Cu": [2.56, 2.56, 2.56, 2.56, 2.56, 2.56, 2.56, 2.57, 2.57, 2.57, 2.57, 2.57]}, "next_atom_beyond_those_A": 3.57, "Voronoi_volume_A3": 11.9, "from_the_nearest_Cu_site_A": 0.0, "Bader_charge_e": 0.56, "moment_muB": 0.0}, "emptiest_Cu_site_before_it_was_emptied": {"neighbours_A": {"Cu": [2.53, 2.53, 2.53, 2.53, 2.53, 2.53, 2.53, 2.53, 2.53, 2.53, 2.53, 2.53]}, "next_atom_beyond_those_A": 3.58, "Voronoi_volume_A3": 11.4}, "nearest_atom_to_that_site_now_A": 2.49, "W_to_that_A": 3.57, "over_the_lowest_form_eV": {"r²SCAN": 0.04}}, {"form": "C", "W": {"neighbours_A": {"Cu": [2.56, 2.56, 2.56, 2.56, 2.57, 2.57, 2.57, 2.57, 2.57, 2.57, 2.58, 2.6]}, "next_atom_beyond_those_A": 3.57, "Voronoi_volume_A3": 12.0, "from_the_nearest_Cu_site_A": 0.02, "Bader_charge_e": 0.58, "moment_muB": 0.0}, "emptiest_Cu_site_before_it_was_emptied": {"neighbours_A": {"Cu": [2.53, 2.53, 2.53, 2.53, 2.53, 2.53, 2.53, 2.53, 2.53, 2.53, 2.53, 2.53]}, "next_atom_beyond_those_A": 3.58, "Voronoi_volume_A3": 11.4}, "nearest_atom_to_that_site_now_A": 2.44, "W_to_that_A": 5.04, "over_the_lowest_form_eV": {"r²SCAN": 0.07}}, {"form": "D", "W": {"neighbours_A": {"Cu": [2.53, 2.53, 2.53, 2.53, 2.56, 2.56, 2.6, 2.6, 2.6, 2.6, 2.61]}, "next_atom_beyond_those_A": 3.46, "Voronoi_volume_A3": 13.0, "from_the_nearest_Cu_site_A": 0.1, "Bader_charge_e": 0.59, "moment_muB": 0.0}, "emptiest_Cu_site_before_it_was_emptied": {"neighbours_A": {"Cu": [2.53, 2.53, 2.53, 2.53, 2.53, 2.53, 2.53, 2.53, 2.53, 2.53, 2.53, 2.53]}, "next_atom_beyond_those_A": 3.58, "Voronoi_volume_A3": 11.4}, "nearest_atom_to_that_site_now_A": 2.43, "W_to_that_A": 2.43, "over_the_lowest_form_eV": {"r²SCAN": 0.11}}], "lowest_form_over_the_lowest_state_of_W_here_eV": {"r²SCAN": 1.12, "PBEsol": 1.21, "RPBE": 0.97}, "main_hops": [{"hop": 1, "between_forms": ["D", "D"], "atoms_that_move_A": [["W", 2.33]], "W_at_the_top": {"neighbours_A": {"Cu": [2.42, 2.43, 2.43, 2.43, 2.72, 2.72, 2.73, 2.73]}, "next_atom_beyond_those_A": 3.27, "Voronoi_volume_A3": 14.8, "Bader_charge_e": 0.61, "moment_muB": 0.36}, "top_over_its_two_ends_eV": {"r²SCAN": [1.05, 1.05]}, "top_over_the_lowest_form_eV": {"r²SCAN": 1.15}}], "lowest_route_in_any_direction": {"hops_in_a_repeat": 5, "repeat_A": 2.53, "highest_hop": 1, "migration_barrier_eV": {"r²SCAN": 1.15, "PBEsol": 1.14, "RPBE": 1.14}}}, {"defect": "W as an interstitial, or on a site beside an interstitial Cu atom", "not_calculated": "The learned potential put this defect's forms, and any routes that it found, over 1 eV above another's."}], "at_the_interface": [{"defect": "W on a site", "searched": {"PET-MAD": {"starts": 26, "forms": 10}, "r²SCAN": {"forms": 4}}, "forms": [{"form": "A", "W": {"height_A": -0.89, "neighbours_A": {"Ru": [2.44, 2.57, 2.64], "Cu": [2.52, 2.61, 2.63, 2.64, 2.64, 2.66, 2.7, 2.74, 2.77]}, "next_atom_beyond_those_A": 3.54, "Voronoi_volume_A3": 12.8, "from_the_nearest_Cu_site_A": 0.23, "Bader_charge_e": 0.71, "moment_muB": 0.0}, "over_the_lowest_form_eV": {"r²SCAN": 0.0}}], "lowest_form_over_the_lowest_state_of_W_here_eV": {"r²SCAN": 0.0, "PBEsol": 0.0, "RPBE": 0.0}}, {"defect": "W in place of Cu, with one Cu vacancy", "searched": {"PET-MAD": {"starts": 280, "forms": 252, "paths": 238}, "r²SCAN": {"forms": 19, "paths": 12, "further_tops_looked_at": 1}}, "forms": [{"form": "A", "W": {"height_A": -0.9, "neighbours_A": {"Ru": [2.44, 2.58, 2.6], "Cu": [2.55, 2.62, 2.63, 2.64, 2.64, 2.68, 2.7, 2.71, 2.76]}, "next_atom_beyond_those_A": 3.58, "Voronoi_volume_A3": 12.8, "from_the_nearest_Cu_site_A": 0.25, "Bader_charge_e": 0.72, "moment_muB": 0.0}, "emptiest_Cu_site_before_it_was_emptied": {"height_A": -1.24, "neighbours_A": {"Cu": [2.44, 2.46, 2.49, 2.51, 2.51, 2.51, 2.53, 2.59, 2.6], "Ru": [2.47]}, "next_atom_beyond_those_A": 3.17, "Voronoi_volume_A3": 12.2}, "nearest_atom_to_that_site_now_A": 2.24, "W_to_that_A": 4.52, "over_the_lowest_form_eV": {"r²SCAN": 0.0}}, {"form": "B", "W": {"height_A": -0.89, "neighbours_A": {"Ru": [2.44, 2.59, 2.59], "Cu": [2.54, 2.59, 2.62, 2.64, 2.66, 2.7, 2.71, 2.74, 2.75]}, "next_atom_beyond_those_A": 3.59, "Voronoi_volume_A3": 12.8, "from_the_nearest_Cu_site_A": 0.26, "Bader_charge_e": 0.71, "moment_muB": 0.0}, "emptiest_Cu_site_before_it_was_emptied": {"height_A": -1.24, "neighbours_A": {"Cu": [2.44, 2.46, 2.49, 2.51, 2.51, 2.51, 2.53, 2.59, 2.6], "Ru": [2.47]}, "next_atom_beyond_those_A": 3.17, "Voronoi_volume_A3": 12.2}, "nearest_atom_to_that_site_now_A": 2.26, "W_to_that_A": 5.09, "over_the_lowest_form_eV": {"r²SCAN": 0.08}}, {"form": "C", "W": {"height_A": -0.93, "neighbours_A": {"Ru": [2.49, 2.53, 2.59], "Cu": [2.58, 2.6, 2.62, 2.63, 2.63, 2.65, 2.71, 2.73]}, "next_atom_beyond_those_A": 3.53, "Voronoi_volume_A3": 13.8, "from_the_nearest_Cu_site_A": 0.2, "Bader_charge_e": 0.71, "moment_muB": 0.0}, "emptiest_Cu_site_before_it_was_emptied": {"height_A": -1.15, "neighbours_A": {"Cu": [2.44, 2.46, 2.47, 2.48, 2.52, 2.6, 2.6, 2.61, 2.63], "Ru": [2.51, 2.84, 3.04]}, "next_atom_beyond_those_A": 3.45, "Voronoi_volume_A3": 12.2}, "nearest_atom_to_that_site_now_A": 2.23, "W_to_that_A": 2.36, "over_the_lowest_form_eV": {"r²SCAN": 0.37}}, {"form": "D", "W": {"height_A": -0.88, "neighbours_A": {"Ru": [2.4, 2.5, 2.66], "Cu": [2.54, 2.55, 2.56, 2.8, 2.82, 2.83, 3.06]}, "next_atom_beyond_those_A": 3.09, "Voronoi_volume_A3": 14.9, "from_the_nearest_Cu_site_A": 0.8, "Bader_charge_e": 0.76, "moment_muB": 0.0}, "emptiest_Cu_site_before_it_was_emptied": {"height_A": -1.08, "neighbours_A": {"Cu": [2.47, 2.47, 2.47, 2.55, 2.55, 2.55, 2.6, 2.6, 2.6], "Ru": [2.68, 2.68, 2.68]}, "next_atom_beyond_those_A": 3.63, "Voronoi_volume_A3": 12.0}, "nearest_atom_to_that_site_now_A": 1.79, "W_to_that_A": 1.79, "over_the_lowest_form_eV": {"r²SCAN": 0.51}}, {"form": "E", "W": {"height_A": -0.95, "neighbours_A": {"Ru": [2.53, 2.53, 2.58], "Cu": [2.56, 2.57, 2.58, 2.64, 2.66, 2.66, 2.66, 2.67, 2.67]}, "next_atom_beyond_those_A": 3.66, "Voronoi_volume_A3": 12.5, "from_the_nearest_Cu_site_A": 0.14, "Bader_charge_e": 0.7, "moment_muB": 0.0}, "emptiest_Cu_site_before_it_was_emptied": {"height_A": -1.1, "neighbours_A": {"Cu": [2.41, 2.49, 2.53, 2.54, 2.57, 2.57, 2.57, 2.58, 2.61], "Ru": [2.56, 2.76, 2.87]}, "next_atom_beyond_those_A": 3.53, "Voronoi_volume_A3": 12.2}, "nearest_atom_to_that_site_now_A": 2.15, "W_to_that_A": 4.25, "over_the_lowest_form_eV": {"r²SCAN": 0.56}}, {"form": "F", "W": {"height_A": -0.94, "neighbours_A": {"Ru": [2.48, 2.55, 2.55], "Cu": [2.53, 2.55, 2.6, 2.63, 2.65, 2.66, 2.66, 2.69]}, "next_atom_beyond_those_A": 3.69, "Voronoi_volume_A3": 13.1, "from_the_nearest_Cu_site_A": 0.14, "Bader_charge_e": 0.69, "moment_muB": 0.0}, "emptiest_Cu_site_before_it_was_emptied": {"height_A": -1.12, "neighbours_A": {"Cu": [2.41, 2.44, 2.5, 2.53, 2.55, 2.57, 2.59, 2.6, 2.63], "Ru": [2.56, 2.68]}, "next_atom_beyond_those_A": 3.18, "Voronoi_volume_A3": 12.2}, "nearest_atom_to_that_site_now_A": 2.25, "W_to_that_A": 2.57, "over_the_lowest_form_eV": {"r²SCAN": 0.61}}], "lowest_form_over_the_lowest_state_of_W_here_eV": {"r²SCAN": 0.76, "PBEsol": 0.86, "RPBE": 0.73}, "main_hops": [{"hop": 1, "between_forms": ["C", "D"], "atoms_that_move_A": [["W", 1.65]], "W_at_the_top": {"height_A": -0.9, "neighbours_A": {"Ru": [2.43, 2.44, 2.77], "Cu": [2.52, 2.52, 2.54, 2.77, 2.78, 2.91]}, "next_atom_beyond_those_A": 3.08, "Voronoi_volume_A3": 14.7, "Bader_charge_e": 0.72, "moment_muB": 0.0}, "top_over_its_two_ends_eV": {"r²SCAN": [0.46, 0.32]}, "top_over_the_lowest_form_eV": {"r²SCAN": 0.83}}, {"hop": 2, "between_forms": ["one that isn't listed", "one that isn't listed"], "atoms_that_move_A": [["Cu", 2.87]], "Cu_at_the_top": {"height_A": -1.14, "neighbours_A": {"Cu": [2.29, 2.4, 2.56, 2.73], "W": [2.49], "Ru": [2.51, 2.8, 2.84]}, "next_atom_beyond_those_A": 2.95, "Voronoi_volume_A3": 14.5, "Bader_charge_e": -0.02, "moment_muB": -0.0}, "top_over_the_lowest_form_eV": {"r²SCAN": 0.9}}, {"hop": 3, "between_forms": ["one that isn't listed", "F"], "atoms_that_move_A": [["Cu", 2.67]], "Cu_at_the_top": {"height_A": -1.15, "neighbours_A": {"Cu": [2.31, 2.38, 2.4, 2.54], "Ru": [2.48]}, "next_atom_beyond_those_A": 2.85, "Voronoi_volume_A3": 14.5, "Bader_charge_e": 0.08, "moment_muB": 0.0}, "top_over_the_lowest_form_eV": {"r²SCAN": 0.9}}, {"hop": 4, "between_forms": ["E", "F"], "atoms_that_move_A": [["Cu", 1.98]], "Cu_at_the_top": {"height_A": -1.07, "neighbours_A": {"Cu": [2.37, 2.4, 2.46, 2.69, 2.75, 2.9], "Ru": [2.59, 2.6]}, "next_atom_beyond_those_A": 3.04, "Voronoi_volume_A3": 15.1, "Bader_charge_e": 0.09, "moment_muB": -0.0}, "top_over_its_two_ends_eV": {"r²SCAN": [0.36, 0.3]}, "top_over_the_lowest_form_eV": {"r²SCAN": 0.92}}, {"hop": 5, "between_forms": ["one that isn't listed", "one that isn't listed"], "atoms_that_move_A": [["Cu", 2.5]], "Cu_at_the_top": {"height_A": -1.13, "neighbours_A": {"Cu": [2.31, 2.34, 2.34, 2.68, 2.73, 2.85], "Ru": [2.52, 2.62]}, "next_atom_beyond_those_A": 3.05, "Voronoi_volume_A3": 14.3, "Bader_charge_e": 0.05, "moment_muB": -0.0}, "top_over_the_lowest_form_eV": {"r²SCAN": 0.93}}], "lowest_route_along_[-101]": {"hops_in_a_repeat": 22, "repeat_A": {"[-101]": 8.85, "[1-21]": 2.19}, "highest_hop": 5, "migration_barrier_eV": {"r²SCAN": 0.93, "PBEsol": 0.95, "RPBE": 0.9}}, "lowest_route_along_[1-21]": {"hops_in_a_repeat": 22, "repeat_A": {"[-101]": 8.85, "[1-21]": 2.19}, "highest_hop": 5, "migration_barrier_eV": {"r²SCAN": 0.93, "PBEsol": 0.95, "RPBE": 0.9}}}, {"defect": "W as an interstitial, or on a site beside an interstitial Cu atom", "not_calculated": "The learned potential put this defect's forms, and any routes that it found, over 1 eV above another's."}], "result": {"in the perfect crystal": {"carried_in_r²SCAN_by": "W in place of Cu, with one Cu vacancy", "activation_energy_eV": {"r²SCAN": 2.27, "PBEsol": 2.36, "RPBE": 2.11}}, "along [-101]": {"carried_in_r²SCAN_by": "W in place of Cu, with one Cu vacancy", "activation_energy_eV": {"r²SCAN": 1.69, "PBEsol": 1.82, "RPBE": 1.63}}, "along [1-21]": {"carried_in_r²SCAN_by": "W in place of Cu, with one Cu vacancy", "activation_energy_eV": {"r²SCAN": 1.69, "PBEsol": 1.82, "RPBE": 1.63}}, "segregation_energy_eV_negative_if_bound": {"r²SCAN": -1.4, "PBEsol": -1.31, "RPBE": -1.39}, "easiest_top_over_the_lowest_state_in_the_perfect_crystal_eV": {"r²SCAN": 0.29, "PBEsol": 0.5, "RPBE": 0.24}, "easiest_direction_less_the_perfect_crystal_eV": {"r²SCAN": -0.58, "PBEsol": -0.54, "RPBE": -0.48}, "agreement": "The methods agree on the sign. In r²SCAN, PBEsol and RPBE the activation energy is lower along the interface. They span 0.10 eV, or 17% of the largest.", "with_the_segregation_energy_counted": {"about": "That difference plus the segregation energy is the change in the activation energy of the flux of W, while it's dilute and in equilibrium with the perfect crystal. A strongly bound one soon fills its sites, and then gains less.", "easiest_direction_less_the_perfect_crystal_eV": {"r²SCAN": -1.98, "PBEsol": -1.85, "RPBE": -1.87}, "agreement": "The methods agree on the sign. In r²SCAN, PBEsol and RPBE that flux has a lower activation energy along the interface. They span 0.13 eV, or 7% of the largest."}, "log10_rates": {"about": "The common logarithm of (kT/h) exp(−E/kT), per second, with that activation energy as E. The prefactor is assumed, and entropies and correlation are left out, so it may be off by a few powers of ten.", "at_100_C": {"easiest direction": {"r²SCAN": -9.9, "PBEsol": -11.7, "RPBE": -9.1, "spread": 2.6}, "perfect crystal": {"r²SCAN": -17.8, "PBEsol": -19.0, "RPBE": -15.6, "spread": 3.4}}, "at_400_C": {"easiest direction": {"r²SCAN": 0.5, "PBEsol": -0.5, "RPBE": 0.9, "spread": 1.4}, "perfect crystal": {"r²SCAN": -3.8, "PBEsol": -4.5, "RPBE": -2.7, "spread": 1.8}}}}, "structures": {"of": "W in place of Cu, with one Cu vacancy, at the interface, relaxed in r²SCAN", "cell_A": [[-3.7923, 15.3264, 0.0], [-11.3769, -10.9474, 0.0], [0.0, 0.0, 23.3596]], "interface_at_z_A": 11.68, "symbols": "Ru Ru Ru Ru Ru Ru Ru Ru Ru Ru Ru Ru Ru Ru Ru Ru Ru Ru Ru Ru Ru Ru Ru Ru Ru Ru Ru Ru Ru Ru Ru Ru Ru Ru Ru Ru Cu Cu Cu Cu Cu Cu Cu Cu Cu Cu Cu Cu Cu Cu Cu Cu Cu Cu Cu Cu Cu Cu Cu Cu Cu Cu Cu Cu Cu Cu Cu Cu Cu Cu Cu Cu Cu Cu Cu Ru Ru Ru Ru Ru Ru Ru Ru Ru Ru Ru Ru Ru Ru Ru Ru Ru Ru Ru Ru Ru Ru Ru Ru Ru Ru Ru Ru Ru Ru Ru Ru Ru Ru Ru Ru Ru Ru Ru Ru Ru Ru Ru Ru Ru Ru Ru Ru Ru Ru Ru Ru Ru Ru Ru Ru Ru Ru Ru Ru Ru Ru Ru Ru Ru Ru Ru Ru Ru Ru Ru Ru Ru Ru Ru Ru Ru Ru Ru Ru Ru Ru Ru Ru Ru Ru Ru Ru Ru Ru Ru Ru Ru Ru Ru Ru Ru Ru Ru Ru Ru Ru Ru Ru Ru Ru Ru Ru Cu Cu Cu Cu Cu Cu Cu Cu Cu Cu Cu Cu Cu Cu Cu Cu Cu Cu Cu Cu Cu Cu Cu Cu Cu Cu Cu Cu Cu Cu Cu Cu Cu Cu Cu Cu Cu Cu Cu Cu Cu Cu Cu Cu Cu Cu Cu Cu Cu Cu Cu Cu Cu Cu Cu Cu Cu Cu Cu Cu Cu Cu Cu Cu Cu Cu Cu Cu Cu Cu Cu Cu Cu Cu Cu Cu Cu Cu Cu Cu Cu Cu Cu Cu Cu Cu Cu Cu Cu Cu Cu Cu Cu Cu Cu Cu Cu Cu Cu Cu Cu Cu Cu Cu Cu Cu Cu Cu Cu Cu Cu Cu Cu Cu Cu Cu Cu Cu Cu Cu Cu Cu Cu Cu Cu Cu Cu Cu Cu Cu Cu Cu Cu Cu Cu Cu Cu Cu Cu Cu Cu Cu Cu Cu Cu Cu Cu Cu Cu Cu Cu Cu Cu Cu Cu Cu Cu Cu Cu Cu Cu Cu Cu Cu Cu Cu Cu Cu Cu Cu Cu Cu Cu Cu Cu Cu Cu Cu Cu Cu Cu Cu Cu Cu Cu Cu Cu Cu Cu Cu Cu Cu Cu Cu Cu Cu Cu Cu Cu Cu Cu Cu Cu Cu Cu Cu Cu Cu Cu Cu Cu Cu Cu Cu Cu Cu Cu Cu Cu Cu Cu Cu Cu Cu Cu Cu Cu Cu Cu Cu Cu Cu W", "lowest_form_A": [[-15.15, 4.38, 19.22], [-3.14, 3.22, 19.2], [-2.56, 0.69, 19.21], [-8.22, 4.76, 19.21], [-5.67, 4.04, 19.2], [-5.11, 1.44, 19.2], [-10.78, 5.44, 19.21], [-7.6, 2.21, 19.21], [-6.98, -0.37, 19.22], [-12.61, 3.62, 19.21], [-10.09, 2.89, 19.21], [-9.49, 0.32, 19.22], [-6.3, 6.56, 19.22], [5.71, 5.42, 19.2], [6.29, 2.88, 19.21], [0.62, 6.95, 19.21], [3.18, 6.23, 19.2], [3.74, 3.63, 19.2], [-1.93, 7.63, 19.21], [1.25, 4.4, 19.21], [1.86, 1.82, 19.22], [-3.76, 5.81, 19.21], [-1.25, 5.08, 19.21], [-0.64, 2.51, 19.22], [-12.62, 13.13, 19.22], [-0.62, 11.98, 19.2], [-0.04, 9.44, 19.21], [-5.7, 13.52, 19.21], [-3.14, 12.8, 19.2], [-2.58, 10.2, 19.2], [-8.25, 14.2, 19.21], [-5.07, 10.97, 19.21], [-4.46, 8.39, 19.22], [-10.09, 12.38, 19.21], [-7.57, 11.64, 19.21], [-6.96, 9.08, 19.22], [-2.05, 1.56, 21.5], [-12.31, 1.55, 21.6], [-13.63, 3.63, 21.5], [-8.44, -0.75, 21.44], [-9.72, 1.51, 21.48], [-11.02, 3.68, 21.46], [-5.84, -0.76, 21.48], [-7.1, 1.33, 21.5], [-8.45, 3.56, 21.46], [-3.31, -0.72, 21.46], [-4.51, 1.46, 21.6], [-5.96, 3.51, 21.6], [-7.22, 5.77, 21.48], [6.8, 3.75, 21.5], [-3.46, 3.74, 21.6], [-4.78, 5.82, 21.5], [0.41, 1.44, 21.44], [-0.87, 3.7, 21.48], [-2.17, 5.87, 21.46], [3.01, 1.43, 21.48], [1.75, 3.52, 21.5], [0.4, 5.75, 21.46], [5.54, 1.46, 21.46], [4.34, 3.64, 21.6], [2.89, 5.7, 21.6], [1.63, 7.96, 21.48], [0.48, 10.32, 21.5], [-9.78, 10.31, 21.6], [-11.1, 12.38, 21.5], [-5.91, 8.01, 21.44], [-7.19, 10.26, 21.48], [-8.49, 12.44, 21.46], [-3.31, 8.0, 21.48], [-4.57, 10.09, 21.5], [-5.92, 12.32, 21.46], [-0.78, 8.03, 21.46], [-1.98, 10.21, 21.6], [-3.43, 12.26, 21.6], [-4.69, 14.53, 21.48], [-1.04, 1.08, 12.82], [-4.24, 4.38, 12.84], [-3.56, 1.83, 12.84], [-9.23, 5.85, 12.83], [-6.71, 5.08, 12.83], [-6.12, 2.51, 12.83], [-5.46, 0.01, 12.82], [-8.63, 3.28, 12.73], [-8.04, 0.7, 12.81], [-7.37, -1.81, 12.82], [-11.2, 4.07, 12.8], [-10.52, 1.5, 12.78], [-6.32, 6.56, 14.95], [-3.17, 3.27, 14.96], [-2.54, 0.72, 14.95], [-8.22, 4.73, 14.9], [-5.69, 4.0, 14.95], [-5.06, 1.45, 14.96], [-10.75, 5.47, 14.91], [-7.6, 2.18, 14.91], [-6.96, -0.37, 14.94], [-12.64, 3.64, 14.95], [-10.12, 2.92, 14.89], [-9.49, 0.36, 14.95], [-1.06, 1.08, 17.1], [-4.21, 4.37, 17.11], [-3.59, 1.8, 17.12], [-9.28, 5.82, 17.07], [-6.75, 5.1, 17.09], [-6.13, 2.55, 17.11], [-5.49, -0.02, 17.1], [-8.65, 3.28, 17.06], [-8.02, 0.73, 17.09], [-13.7, 4.73, 17.1], [-11.16, 4.0, 17.08], [-10.54, 1.45, 17.1], [7.81, 3.27, 12.82], [4.61, 6.57, 12.83], [5.28, 4.02, 12.83], [-0.38, 8.04, 12.83], [2.12, 7.26, 12.83], [2.72, 4.7, 12.83], [3.37, 2.2, 12.83], [0.19, 5.44, 12.84], [0.8, 2.9, 12.82], [1.47, 0.38, 12.82], [-2.34, 6.25, 12.84], [-1.73, 3.66, 12.82], [2.52, 8.74, 14.94], [5.68, 5.46, 14.96], [6.31, 2.91, 14.95], [0.63, 6.92, 14.92], [3.16, 6.19, 14.96], [3.79, 3.64, 14.96], [-1.9, 7.67, 14.93], [1.26, 4.37, 14.94], [1.89, 1.82, 14.95], [-3.8, 5.83, 14.94], [-1.28, 5.1, 14.92], [-0.65, 2.54, 14.94], [7.79, 3.27, 17.1], [4.64, 6.56, 17.11], [5.26, 3.99, 17.12], [-0.43, 8.01, 17.08], [2.1, 7.29, 17.1], [2.72, 4.74, 17.11], [3.36, 2.17, 17.1], [0.2, 5.47, 17.08], [0.83, 2.91, 17.1], [-4.84, 6.92, 17.1], [-2.31, 6.19, 17.08], [-1.69, 3.64, 17.1], [1.5, 9.83, 12.82], [-1.76, 13.18, 12.79], [-1.05, 10.56, 12.78], [-6.71, 14.6, 12.84], [-4.22, 13.83, 12.84], [-3.6, 11.27, 12.83], [-2.94, 8.77, 12.82], [-6.13, 12.01, 12.84], [-5.51, 9.46, 12.82], [-4.84, 6.94, 12.82], [-8.66, 12.81, 12.83], [-8.05, 10.22, 12.83], [-3.79, 15.31, 14.95], [-0.64, 12.03, 14.95], [-0.0, 9.49, 14.95], [-5.69, 13.49, 14.92], [-3.16, 12.75, 14.97], [-2.53, 10.22, 14.96], [-8.22, 14.23, 14.93], [-5.06, 10.93, 14.93], [-4.43, 8.39, 14.95], [-10.12, 12.4, 14.94], [-7.6, 11.66, 14.92], [-6.96, 9.11, 14.94], [1.47, 9.84, 17.11], [-1.68, 13.12, 17.11], [-1.06, 10.56, 17.12], [-6.75, 14.57, 17.08], [-4.22, 13.86, 17.1], [-3.59, 11.3, 17.13], [-2.96, 8.74, 17.1], [-6.12, 12.04, 17.08], [-5.49, 9.48, 17.1], [-11.17, 13.49, 17.1], [-8.64, 12.76, 17.08], [-8.01, 10.2, 17.1], [-0.84, 0.67, 0.18], [-10.98, 0.71, 0.23], [-12.25, 2.92, 0.24], [-7.17, -1.48, 0.18], [-8.46, 0.68, 0.18], [-9.73, 2.88, 0.2], [-10.94, 5.08, 0.2], [-5.89, 0.68, 0.23], [-7.21, 2.84, 0.24], [-8.43, 5.04, 0.2], [-3.33, 0.68, 0.24], [-4.65, 2.88, 0.28], [-5.92, 5.05, 0.23], [-14.75, 4.31, 2.27], [-9.71, -0.08, 2.27], [-10.98, 2.13, 2.28], [-12.23, 4.33, 2.28], [-7.19, -0.06, 2.27], [-8.47, 2.11, 2.28], [-9.71, 4.31, 2.27], [-4.64, -0.06, 2.28], [-5.93, 2.12, 2.31], [-7.18, 4.3, 2.28], [-2.1, -0.08, 2.27], [-3.38, 2.12, 2.3], [-4.65, 4.32, 2.31], [-10.98, 3.56, 4.34], [-5.93, -0.81, 4.34], [-7.2, 1.37, 4.36], [-8.45, 3.56, 4.34], [-3.39, -0.82, 4.33], [-4.66, 1.37, 4.35], [-5.92, 3.56, 4.37], [-7.17, 5.75, 4.34], [-2.12, 1.35, 4.34], [-12.24, 1.37, 4.35], [-13.49, 3.56, 4.35], [-8.45, -0.82, 4.35], [-9.72, 1.36, 4.35], [-9.71, 2.8, 6.4], [-10.98, 5.0, 6.4], [-5.95, 0.63, 6.42], [-7.2, 2.82, 6.43], [-8.44, 5.0, 6.39], [-3.41, 0.61, 6.4], [-4.66, 2.81, 6.42], [-5.92, 5.0, 6.43], [-0.86, 0.6, 6.41], [-10.99, 0.6, 6.42], [-12.23, 2.8, 6.42], [-7.2, -1.56, 6.42], [-8.47, 0.61, 6.43], [-8.44, 2.08, 8.5], [-9.69, 4.26, 8.41], [-4.72, -0.12, 8.46], [-5.94, 2.09, 8.5], [-7.21, 4.27, 8.5], [-2.17, -0.13, 8.45], [-3.43, 2.04, 8.48], [-4.67, 4.24, 8.51], [-14.75, 4.24, 8.5], [-9.74, -0.19, 8.5], [-10.94, 2.02, 8.47], [-12.2, 4.21, 8.51], [-7.22, -0.12, 8.52], [-7.35, 5.74, 10.53], [-9.52, 1.21, 10.52], [-13.51, 3.5, 10.56], [-5.98, -0.99, 10.56], [-10.62, 3.37, 10.5], [-3.54, -0.92, 10.45], [-7.11, 1.36, 10.57], [-4.72, 1.3, 10.58], [-2.22, 1.33, 10.56], [-6.02, 3.6, 10.57], [-8.45, -0.93, 10.59], [8.01, 2.86, 0.18], [-2.13, 2.89, 0.23], [-3.4, 5.11, 0.24], [1.68, 0.71, 0.18], [0.39, 2.87, 0.18], [-0.88, 5.07, 0.19], [-2.1, 7.27, 0.2], [2.96, 2.87, 0.22], [1.64, 5.03, 0.23], [0.42, 7.23, 0.19], [5.52, 2.86, 0.24], [4.2, 5.07, 0.28], [2.93, 7.24, 0.22], [-5.91, 6.5, 2.27], [-0.86, 2.11, 2.26], [-2.13, 4.31, 2.28], [-3.39, 6.52, 2.28], [1.66, 2.13, 2.26], [0.38, 4.3, 2.27], [-0.86, 6.5, 2.26], [4.21, 2.13, 2.28], [2.92, 4.31, 2.29], [1.67, 6.49, 2.27], [6.74, 2.11, 2.27], [5.47, 4.31, 2.3], [4.2, 6.51, 2.3], [-2.13, 5.75, 4.34], [2.93, 1.38, 4.34], [1.65, 3.55, 4.34], [0.39, 5.74, 4.32], [5.46, 1.37, 4.34], [4.19, 3.56, 4.35], [2.93, 5.75, 4.34], [1.67, 7.94, 4.33], [6.72, 3.55, 4.34], [-3.39, 3.55, 4.36], [-4.65, 5.75, 4.36], [0.4, 1.36, 4.34], [-0.87, 3.54, 4.33], [-0.88, 4.97, 6.37], [-2.15, 7.18, 6.39], [2.91, 2.81, 6.41], [1.66, 4.99, 6.39], [0.39, 7.17, 6.37], [5.44, 2.81, 6.4], [4.18, 5.0, 6.42], [2.94, 7.19, 6.4], [7.98, 2.8, 6.41], [-2.13, 2.77, 6.4], [-3.4, 4.99, 6.42], [1.68, 0.61, 6.43], [0.39, 2.78, 6.4], [0.4, 4.22, 8.43], [-0.9, 6.39, 8.39], [4.14, 2.07, 8.45], [2.92, 4.27, 8.48], [1.68, 6.44, 8.41], [6.68, 2.07, 8.45], [5.43, 4.24, 8.48], [4.21, 6.44, 8.48], [-5.94, 6.44, 8.51], [-0.88, 2.01, 8.49], [-2.14, 4.18, 8.45], [-3.42, 6.4, 8.48], [1.66, 2.04, 8.51], [1.58, 7.9, 10.49], [-3.4, 3.44, 10.59], [-0.74, 3.47, 10.52], [-4.73, 5.64, 10.58], [2.9, 1.2, 10.56], [-2.12, 5.51, 10.48], [5.34, 1.29, 10.44], [1.73, 3.54, 10.55], [4.14, 3.49, 10.58], [0.43, 5.72, 10.4], [6.64, 3.51, 10.56], [2.94, 5.77, 10.56], [0.4, 1.33, 10.6], [1.69, 9.43, 0.18], [-8.45, 9.46, 0.22], [-9.72, 11.68, 0.24], [-4.64, 7.28, 0.18], [-5.93, 9.44, 0.18], [-7.2, 11.64, 0.19], [-8.42, 13.84, 0.2], [-3.36, 9.44, 0.22], [-4.68, 11.59, 0.23], [-5.9, 13.8, 0.19], [-0.8, 9.43, 0.24], [-2.12, 11.63, 0.28], [-3.39, 13.81, 0.22], [-12.23, 13.08, 2.27], [-7.18, 8.68, 2.26], [-8.46, 10.88, 2.28], [-9.71, 13.1, 2.28], [-4.66, 8.7, 2.26], [-5.94, 10.87, 2.27], [-7.18, 13.07, 2.26], [-2.12, 8.7, 2.28], [-3.4, 10.88, 2.3], [-4.65, 13.06, 2.28], [0.42, 8.68, 2.27], [-0.86, 10.87, 2.3], [-2.12, 13.08, 2.3], [-8.45, 12.32, 4.33], [-3.4, 7.95, 4.35], [-4.67, 10.13, 4.34], [-5.92, 12.31, 4.32], [-0.87, 7.93, 4.32], [-2.13, 10.13, 4.35], [-3.39, 12.32, 4.35], [-4.65, 14.5, 4.33], [0.4, 10.12, 4.35], [-9.72, 10.13, 4.35], [-10.97, 12.33, 4.35], [-5.92, 7.94, 4.34], [-7.19, 10.12, 4.33], [-7.19, 11.56, 6.38], [-8.47, 13.76, 6.39], [-3.42, 9.39, 6.42], [-4.66, 11.57, 6.4], [-5.92, 13.75, 6.38], [-0.89, 9.36, 6.4], [-2.13, 11.56, 6.42], [-3.38, 13.76, 6.4], [1.65, 9.36, 6.41], [-8.46, 9.36, 6.4], [-9.71, 11.57, 6.41], [-4.67, 7.19, 6.43], [-5.93, 9.37, 6.41], [-5.92, 10.82, 8.44], [-7.21, 13.0, 8.4], [-2.19, 8.61, 8.46], [-3.4, 10.84, 8.49], [-4.64, 13.05, 8.43], [0.35, 8.58, 8.44], [-0.89, 10.78, 8.49], [-2.1, 12.99, 8.5], [-12.24, 13.0, 8.49], [-7.2, 8.61, 8.49], [-8.44, 10.77, 8.44], [-9.72, 13.0, 8.47], [-4.69, 8.63, 8.52], [-4.78, 14.57, 10.52], [-9.67, 10.02, 10.59], [-7.06, 10.06, 10.53], [-10.98, 12.22, 10.57], [-3.48, 7.75, 10.57], [-8.4, 12.13, 10.46], [-1.04, 7.73, 10.46], [-4.6, 10.14, 10.55], [-2.21, 10.0, 10.55], [-5.9, 12.35, 10.41], [0.29, 9.9, 10.55], [-3.42, 12.39, 10.56], [-5.95, 7.88, 10.6], [-12.14, 1.26, 10.78]], "top_of_the_easiest_route_A": [[-15.15, 4.38, 19.22], [-3.14, 3.22, 19.2], [-2.56, 0.69, 19.21], [-8.22, 4.76, 19.21], [-5.67, 4.04, 19.2], [-5.11, 1.44, 19.2], [-10.78, 5.44, 19.21], [-7.6, 2.21, 19.21], [-6.98, -0.37, 19.22], [-12.61, 3.62, 19.21], [-10.09, 2.89, 19.21], [-9.49, 0.32, 19.22], [-6.3, 6.56, 19.22], [5.71, 5.42, 19.2], [6.29, 2.88, 19.21], [0.62, 6.95, 19.21], [3.18, 6.23, 19.2], [3.74, 3.63, 19.2], [-1.93, 7.63, 19.21], [1.25, 4.4, 19.21], [1.86, 1.82, 19.22], [-3.76, 5.81, 19.21], [-1.25, 5.08, 19.21], [-0.64, 2.51, 19.22], [-12.62, 13.13, 19.22], [-0.62, 11.98, 19.2], [-0.04, 9.44, 19.21], [-5.7, 13.52, 19.21], [-3.14, 12.8, 19.2], [-2.58, 10.2, 19.2], [-8.25, 14.2, 19.21], [-5.07, 10.97, 19.21], [-4.46, 8.39, 19.22], [-10.09, 12.38, 19.21], [-7.57, 11.64, 19.21], [-6.96, 9.08, 19.22], [-2.05, 1.56, 21.5], [-12.31, 1.55, 21.6], [-13.63, 3.63, 21.5], [-8.44, -0.75, 21.44], [-9.72, 1.51, 21.48], [-11.02, 3.68, 21.46], [-5.84, -0.76, 21.48], [-7.1, 1.33, 21.5], [-8.45, 3.56, 21.46], [-3.31, -0.72, 21.46], [-4.51, 1.46, 21.6], [-5.96, 3.51, 21.6], [-7.22, 5.77, 21.48], [6.8, 3.75, 21.5], [-3.46, 3.74, 21.6], [-4.78, 5.82, 21.5], [0.41, 1.44, 21.44], [-0.87, 3.7, 21.48], [-2.17, 5.87, 21.46], [3.01, 1.43, 21.48], [1.75, 3.52, 21.5], [0.4, 5.75, 21.46], [5.54, 1.46, 21.46], [4.34, 3.64, 21.6], [2.89, 5.7, 21.6], [1.63, 7.96, 21.48], [0.48, 10.32, 21.5], [-9.78, 10.31, 21.6], [-11.1, 12.38, 21.5], [-5.91, 8.01, 21.44], [-7.19, 10.26, 21.48], [-8.49, 12.44, 21.46], [-3.31, 8.0, 21.48], [-4.57, 10.09, 21.5], [-5.92, 12.32, 21.46], [-0.78, 8.03, 21.46], [-1.98, 10.21, 21.6], [-3.43, 12.26, 21.6], [-4.69, 14.53, 21.48], [-1.04, 1.08, 12.82], [-4.24, 4.37, 12.85], [-3.57, 1.83, 12.83], [-9.23, 5.84, 12.8], [-6.73, 5.04, 12.7], [-6.12, 2.51, 12.83], [-5.46, 0.0, 12.83], [-8.66, 3.23, 12.84], [-8.04, 0.7, 12.82], [-7.38, -1.81, 12.81], [-11.18, 4.05, 12.84], [-10.58, 1.46, 12.83], [-6.33, 6.55, 14.94], [-3.17, 3.27, 14.96], [-2.53, 0.72, 14.95], [-8.21, 4.73, 14.92], [-5.68, 3.99, 14.98], [-5.06, 1.46, 14.96], [-10.75, 5.47, 14.95], [-7.58, 2.18, 14.94], [-6.96, -0.37, 14.94], [-12.65, 3.64, 14.94], [-10.12, 2.91, 14.92], [-9.49, 0.35, 14.94], [-1.06, 1.08, 17.1], [-4.21, 4.37, 17.12], [-3.59, 1.8, 17.12], [-9.28, 5.82, 17.08], [-6.75, 5.1, 17.09], [-6.12, 2.55, 17.12], [-5.49, -0.02, 17.1], [-8.65, 3.28, 17.08], [-8.02, 0.72, 17.1], [-13.69, 4.73, 17.1], [-11.16, 4.0, 17.08], [-10.54, 1.45, 17.1], [7.78, 3.3, 12.67], [4.61, 6.58, 12.84], [5.29, 4.03, 12.82], [-0.39, 8.02, 12.84], [2.12, 7.25, 12.83], [2.73, 4.7, 12.83], [3.4, 2.19, 12.82], [0.19, 5.43, 12.83], [0.82, 2.88, 12.81], [1.47, 0.37, 12.81], [-2.35, 6.24, 12.83], [-1.72, 3.65, 12.83], [2.52, 8.74, 14.94], [5.69, 5.46, 14.94], [6.33, 2.91, 14.93], [0.63, 6.92, 14.92], [3.16, 6.18, 14.95], [3.8, 3.64, 14.94], [-1.9, 7.66, 14.92], [1.26, 4.36, 14.93], [1.9, 1.82, 14.94], [-3.81, 5.83, 14.93], [-1.28, 5.1, 14.92], [-0.64, 2.54, 14.94], [7.79, 3.26, 17.1], [4.64, 6.55, 17.11], [5.26, 3.99, 17.12], [-0.43, 8.01, 17.08], [2.1, 7.28, 17.1], [2.73, 4.74, 17.11], [3.36, 2.18, 17.1], [0.2, 5.46, 17.07], [0.83, 2.91, 17.1], [-4.85, 6.92, 17.1], [-2.32, 6.19, 17.07], [-1.69, 3.64, 17.1], [1.49, 9.83, 12.82], [-1.71, 13.14, 12.83], [-1.04, 10.58, 12.83], [-6.69, 14.6, 12.84], [-4.2, 13.82, 12.83], [-3.6, 11.27, 12.84], [-2.95, 8.77, 12.83], [-6.13, 12.01, 12.86], [-5.51, 9.47, 12.84], [-4.84, 6.94, 12.82], [-8.66, 12.82, 12.81], [-8.04, 10.24, 12.82], [-3.79, 15.31, 14.94], [-0.65, 12.02, 14.96], [-0.01, 9.48, 14.94], [-5.69, 13.49, 14.92], [-3.16, 12.75, 14.96], [-2.53, 10.21, 14.96], [-8.22, 14.23, 14.93], [-5.06, 10.94, 14.94], [-4.44, 8.38, 14.94], [-10.12, 12.4, 14.94], [-7.6, 11.67, 14.94], [-6.96, 9.12, 14.98], [1.47, 9.83, 17.1], [-1.68, 13.12, 17.11], [-1.06, 10.56, 17.12], [-6.75, 14.58, 17.08], [-4.22, 13.86, 17.1], [-3.59, 11.31, 17.12], [-2.96, 8.74, 17.09], [-6.12, 12.04, 17.08], [-5.49, 9.48, 17.11], [-11.17, 13.49, 17.1], [-8.64, 12.76, 17.08], [-8.01, 10.21, 17.1], [-0.84, 0.68, 0.18], [-10.97, 0.71, 0.22], [-12.25, 2.93, 0.24], [-7.17, -1.48, 0.18], [-8.46, 0.68, 0.18], [-9.73, 2.89, 0.19], [-10.95, 5.09, 0.19], [-5.89, 0.69, 0.23], [-7.21, 2.84, 0.23], [-8.43, 5.04, 0.19], [-3.33, 0.68, 0.24], [-4.65, 2.88, 0.28], [-5.92, 5.06, 0.22], [-14.76, 4.32, 2.27], [-9.71, -0.07, 2.26], [-10.98, 2.13, 2.28], [-12.24, 4.35, 2.27], [-7.18, -0.05, 2.27], [-8.46, 2.12, 2.27], [-9.71, 4.32, 2.26], [-4.64, -0.05, 2.28], [-5.92, 2.13, 2.3], [-7.18, 4.31, 2.27], [-2.11, -0.07, 2.28], [-3.38, 2.13, 2.3], [-4.65, 4.33, 2.3], [-10.98, 3.58, 4.33], [-5.92, -0.8, 4.36], [-7.19, 1.38, 4.34], [-8.45, 3.56, 4.32], [-3.39, -0.81, 4.34], [-4.66, 1.39, 4.35], [-5.92, 3.58, 4.35], [-7.18, 5.75, 4.31], [-2.13, 1.37, 4.34], [-12.24, 1.38, 4.35], [-13.5, 3.58, 4.35], [-8.44, -0.81, 4.34], [-9.72, 1.37, 4.33], [-9.72, 2.81, 6.37], [-11.0, 5.02, 6.38], [-5.94, 0.65, 6.42], [-7.19, 2.84, 6.4], [-8.46, 5.0, 6.35], [-3.42, 0.63, 6.41], [-4.66, 2.83, 6.42], [-5.91, 5.02, 6.4], [-0.88, 0.62, 6.42], [-10.98, 0.62, 6.4], [-12.24, 2.83, 6.41], [-7.17, -1.55, 6.44], [-8.45, 0.63, 6.41], [-8.44, 2.1, 8.44], [-9.76, 4.26, 8.39], [-4.72, -0.11, 8.47], [-5.94, 2.13, 8.49], [-7.19, 4.34, 8.44], [-2.19, -0.12, 8.47], [-3.43, 2.07, 8.49], [-4.64, 4.27, 8.48], [-14.78, 4.28, 8.5], [-9.72, -0.12, 8.49], [-10.98, 2.04, 8.44], [-12.26, 4.26, 8.47], [-7.2, -0.1, 8.52], [-12.22, 1.29, 10.58], [-9.6, 1.35, 10.53], [-13.54, 3.5, 10.57], [-6.0, -0.96, 10.57], [-10.98, 3.39, 10.46], [-3.59, -0.99, 10.48], [-7.15, 1.44, 10.56], [-4.74, 1.32, 10.58], [-8.46, 3.65, 10.41], [-2.24, 1.33, 10.57], [-5.97, 3.68, 10.55], [-8.46, -0.82, 10.6], [8.01, 2.87, 0.18], [-2.13, 2.9, 0.22], [-3.4, 5.12, 0.24], [1.68, 0.71, 0.18], [0.39, 2.87, 0.18], [-0.88, 5.08, 0.19], [-2.1, 7.28, 0.19], [2.96, 2.88, 0.22], [1.64, 5.03, 0.23], [0.42, 7.23, 0.19], [5.52, 2.87, 0.23], [4.2, 5.07, 0.28], [2.93, 7.25, 0.22], [-5.91, 6.52, 2.26], [-0.87, 2.12, 2.26], [-2.14, 4.33, 2.28], [-3.39, 6.54, 2.27], [1.66, 2.14, 2.26], [0.38, 4.31, 2.27], [-0.86, 6.51, 2.26], [4.2, 2.14, 2.28], [2.92, 4.32, 2.29], [1.67, 6.5, 2.28], [6.74, 2.12, 2.26], [5.46, 4.32, 2.3], [4.2, 6.52, 2.3], [-2.13, 5.77, 4.33], [2.92, 1.4, 4.34], [1.64, 3.58, 4.34], [0.39, 5.76, 4.32], [5.45, 1.38, 4.32], [4.18, 3.58, 4.34], [2.93, 5.76, 4.35], [1.68, 7.95, 4.33], [6.72, 3.56, 4.33], [-3.4, 3.57, 4.35], [-4.65, 5.78, 4.34], [0.39, 1.38, 4.34], [-0.88, 3.57, 4.33], [-0.88, 5.01, 6.37], [-2.14, 7.22, 6.37], [2.89, 2.84, 6.4], [1.66, 5.03, 6.4], [0.4, 7.21, 6.37], [5.42, 2.83, 6.38], [4.19, 5.01, 6.43], [2.95, 7.22, 6.41], [7.98, 2.78, 6.37], [-2.14, 2.81, 6.4], [-3.39, 5.02, 6.4], [1.65, 0.65, 6.42], [0.37, 2.82, 6.41], [0.39, 4.28, 8.44], [-0.88, 6.46, 8.38], [4.1, 2.1, 8.43], [2.92, 4.31, 8.49], [1.67, 6.51, 8.43], [6.63, 2.07, 8.4], [5.46, 4.22, 8.54], [4.19, 6.46, 8.48], [-5.9, 6.46, 8.51], [-0.9, 2.05, 8.5], [-2.13, 4.22, 8.44], [-3.38, 6.45, 8.45], [1.61, 2.1, 8.5], [1.57, 8.04, 10.52], [-3.37, 3.48, 10.59], [-0.75, 3.52, 10.52], [-4.65, 5.7, 10.56], [2.8, 1.25, 10.55], [-2.07, 5.59, 10.46], [5.22, 1.28, 10.43], [1.7, 3.61, 10.55], [4.11, 3.48, 10.58], [0.41, 5.83, 10.41], [2.85, 5.84, 10.56], [0.36, 1.36, 10.6], [1.69, 9.44, 0.18], [-8.45, 9.47, 0.22], [-9.72, 11.69, 0.24], [-4.64, 7.28, 0.18], [-5.93, 9.44, 0.18], [-7.2, 11.65, 0.2], [-8.42, 13.85, 0.2], [-3.36, 9.45, 0.22], [-4.68, 11.6, 0.24], [-5.9, 13.8, 0.2], [-0.8, 9.44, 0.23], [-2.12, 11.64, 0.28], [-3.39, 13.81, 0.23], [-12.22, 13.08, 2.27], [-7.19, 8.69, 2.26], [-8.46, 10.9, 2.28], [-9.7, 13.1, 2.28], [-4.66, 8.71, 2.26], [-5.94, 10.88, 2.27], [-7.18, 13.08, 2.27], [-2.11, 8.71, 2.27], [-3.39, 10.89, 2.3], [-4.65, 13.07, 2.28], [0.43, 8.69, 2.27], [-0.85, 10.89, 2.3], [-2.12, 13.09, 2.31], [-8.45, 12.33, 4.35], [-3.4, 7.97, 4.33], [-4.67, 10.15, 4.34], [-5.93, 12.32, 4.34], [-0.86, 7.96, 4.32], [-2.13, 10.15, 4.35], [-3.4, 12.33, 4.36], [-4.65, 14.52, 4.34], [0.41, 10.13, 4.34], [-9.72, 10.14, 4.36], [-10.96, 12.34, 4.36], [-5.92, 7.95, 4.33], [-7.19, 10.13, 4.34], [-7.2, 11.55, 6.41], [-8.46, 13.77, 6.42], [-3.4, 9.42, 6.4], [-4.68, 11.58, 6.42], [-5.93, 13.77, 6.4], [-0.87, 9.4, 6.39], [-2.14, 11.59, 6.42], [-3.39, 13.78, 6.41], [1.68, 9.39, 6.41], [-8.46, 9.35, 6.4], [-9.7, 11.58, 6.42], [-4.66, 7.22, 6.4], [-5.92, 9.39, 6.4], [-5.97, 10.79, 8.53], [-7.21, 12.97, 8.44], [-2.16, 8.67, 8.44], [-3.42, 10.87, 8.49], [-4.65, 13.06, 8.44], [0.38, 8.67, 8.44], [-0.9, 10.83, 8.48], [-2.12, 13.03, 8.49], [-12.22, 13.04, 8.5], [-7.15, 8.54, 8.38], [-8.46, 10.71, 8.47], [-9.68, 12.98, 8.53], [-4.63, 8.67, 8.48], [-4.77, 14.6, 10.53], [-9.9, 10.03, 10.58], [-7.76, 9.16, 10.55], [-11.0, 12.26, 10.58], [-3.36, 7.79, 10.54], [-8.22, 11.85, 10.56], [-0.96, 7.89, 10.43], [-4.63, 10.21, 10.58], [-2.2, 10.09, 10.58], [-5.83, 12.39, 10.45], [0.32, 10.12, 10.55], [-3.38, 12.39, 10.57], [-5.73, 8.01, 10.57], [-7.44, 6.13, 10.68]]}, "run_times": ["search for forms and paths on the learned potential PET-MAD, 8 runs (107 to 417 atoms): 2 to 2,587 s each on 8 vCPUs (AMD EPYC 9755, Intel Xeon).", "search for forms and paths on the learned potential PET-MAD, 2 runs (416 to 418 atoms): 3,017 to 5,064 s each on 60 vCPUs (AMD EPYC).", "force constants on the learned potential PET-MAD, from which DFT's optimiser starts, 34 runs (416 to 417 atoms): 48 to 137 s each on 32 vCPUs (AMD EPYC 9755, AMD EPYC 9845, Intel Xeon 6975P-C, Intel Xeon Platinum 8488C).", "r²SCAN relaxations of forms, paths and saddles in the DFT code, 35 runs (416 to 417 atoms): 58 to 548 s each on one H100.", "search for forms and paths on the learned potential PET-MAD, 5 runs (416 to 417 atoms): 2 to 1,023 s each on 32 vCPUs (AMD EPYC 9755, Intel Xeon Platinum 8488C).", "r²SCAN single point, with a search for lower electronic states, in the DFT code, 19 runs (107 to 417 atoms): 29 to 313 s each on one H100.", "PBEsol stresses of the perfect crystal, for its lattice, in the DFT code (1 atoms): 4 s on 16 vCPUs (AMD EPYC).", "PBEsol single point, with a search for lower electronic states, in the DFT code, 9 runs (107 to 417 atoms): 20 to 81 s each on one H100.", "RPBE stresses of the perfect crystal, for its lattice, in the DFT code (1 atoms): 5 s on 16 vCPUs (AMD EPYC).", "RPBE single point, with a search for lower electronic states, in the DFT code, 9 runs (107 to 417 atoms): 22 to 99 s each on one H100.", "r²SCAN relaxations of forms, paths and saddles in the DFT code, 6 runs (107 to 108 atoms): 463 to 1,531 s each on 8 vCPUs (AMD EPYC 9755).", "r²SCAN single point, with a search for lower electronic states, in the DFT code (108 atoms): 371 s on 16 vCPUs (AMD EPYC).", "PBEsol single point, with a search for lower electronic states, in the DFT code (108 atoms): 311 s on 8 vCPUs (AMD EPYC).", "RPBE single point, with a search for lower electronic states, in the DFT code (108 atoms): 339 s on 8 vCPUs (AMD EPYC)."]}